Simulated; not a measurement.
{"formula": "Ca2ZnGe3", "space_group": "P6_3/mmc", "property": "relaxed structure and formation energy", "method": {"name": "r²SCAN", "program": "dft", "known_error": "On alloys and other crystals with few anions or none in our tests, it missed measured formation enthalpies by 0.05 eV per atom and volumes by 1.5% on average. Its competing phases and elements may have used any of our builds. Put on one zero, their energies agreed within 0.13 meV per atom in nine of ten, but about one magnetic run in fifty ended in another state."}, "notes": ["A learned potential took the relaxation's first steps, and DFT finished it. No distortion of lower symmetry was looked for, except any that an order of spins or orbitals brings, so the crystal may be unstable against one.", "The hull is built from a list of measured and predicted phases of these elements, in the same method. Most of those were relaxed by a learned potential and then loosely by DFT, which in a few left the potential's cell as it was.", "The states at the Fermi level are averaged over about 0.1 eV.", "A label such as Ge1 counts that element's sites, in the structure's order.", "The formation energy is relative to fcc Ca, hcp Zn and diamond Ge.", "Our list of phases has no other structure of this formula, so none was compared."], "values": {"formation_energy_eV_per_atom": -0.575, "energy_above_hull_meV_per_atom": 17, "cohesive_energy_eV_per_atom": 3.45, "band_gap_eV": 0.0, "states_at_fermi_level_per_eV_per_atom": 0.11, "unenhanced_sommerfeld_coefficient_mJ_per_K2_per_mol_of_atoms": 0.27, "density_g_per_cm3": 4.52, "volume_Å3_per_atom": 22.25, "magnetic_order": "none", "dimensions_of_bonding": 3, "is_polar": false, "nearest_neighbours_Å": {"Zn–Ge": 2.41, "Ge–Ge": 2.6, "Ca–Ge": 3.05}, "neighbours": {"Ca": "6 Ge (3 at 3.05 and 3 at 3.17 Å) and 3 Zn at 3.17 Å [3 more Ge at 3.73 Å]", "Zn": "3 Ge at 2.41 Å and 6 Ca at 3.17 Å", "Ge1": "3 Zn at 2.41 Å and 6 Ca at 3.17 Å", "Ge2": "3 Ge at 2.60 Å and 3 Ca at 3.05 Å"}, "lowest_mixture_of_other_formulas": [{"formula": "CaGe2", "space_group": "R-3m", "share_of_atoms": 0.5, "formation_energy_eV_per_atom": -0.56, "structure_is_from": "the Materials Project"}, {"formula": "CaZnGe", "space_group": "P6_3/mmc", "share_of_atoms": 0.5, "formation_energy_eV_per_atom": -0.624, "structure_is_from": "the Materials Project"}], "energy_above_that_mixture_meV_per_atom": 17}, "structure": {"cell": {"a": 4.174, "c": 17.697}, "sites": [["Ca", "4e", 0, 0, 0.1332], ["Zn", "2c", "1/3", "2/3", 0.25], ["Ge", "2d", "1/3", "2/3", 0.75], ["Ge", "4f", "1/3", "2/3", 0.0276]], "relaxed_in": "r²SCAN", "before_relaxation": {"source": "a calculated one, made by putting other elements into a structure from the Materials Project or the Crystallography Open Database and relaxing it with the learned potential PET-OMat", "space_group": "P6_3/mmc", "cell": {"a": 4.239, "c": 17.688}, "sites": [["Ca", "4e", 0, 0, 0.1332], ["Zn", "2c", "1/3", "2/3", 0.25], ["Ge", "2d", "1/3", "2/3", 0.75], ["Ge", "4f", "1/3", "2/3", 0.027]]}}, "notes_on_the_results": {"notes": ["No moments survive from a start with parallel spins.", "It has no gap, as the valence and conduction bands overlap, by at least 0.38 eV."]}, "run_times": {"relaxation_and_ground_state": ["r²SCAN single point, 4 runs (12 atoms): from 7 s (162 k-points, light settings) to 14 s (72 k-points, spin-polarised) on 4 vCPUs (AMD EPYC), summing to 47 s.", "r²SCAN relaxation (12 atoms, 243 k-points, 6 steps): 10 s on 16 vCPUs (AMD EPYC).", "r²SCAN single point with band energies, 2 runs (12 atoms, 300 k-points): 10 s (bands at 245 k-points) and 12 s (bands at 96 k-points) on 16 vCPUs (AMD EPYC).", "r²SCAN single point with band energies, 2 runs (12 atoms, 300 k-points): 10 s (bands at 26 k-points) and 10 s (bands at 22 k-points) on 4 vCPUs (AMD EPYC).", "Together these used 13 vCPU-minutes."]}}